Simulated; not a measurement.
{"formula": "Sc2InGa", "space_group": "P4/mmm", "property": "relaxed structure and formation energy", "method": {"name": "r²SCAN", "program": "dft", "known_error": "On alloys and other crystals with few anions or none in our tests, it missed measured formation enthalpies by 0.05 eV per atom and volumes by 1.5% on average. Its competing phases and elements may have used any of our builds. Put on one zero, their energies agreed within 0.13 meV per atom in nine of ten, but about one magnetic run in fifty ended in another state."}, "notes": ["A learned potential took the relaxation's first steps, and DFT finished it. No distortion of lower symmetry was looked for, except any that an order of spins or orbitals brings, so the crystal may be unstable against one.", "The hull is built from a list of measured and predicted phases of these elements, in the same method. Most of those were relaxed by a learned potential and then loosely by DFT, which in a few left the potential's cell as it was.", "In our tests the cohesive energies of 22 transition metals missed by 0.4 eV per atom on average, and a compound carries its elements' errors in proportion.", "The states at the Fermi level are averaged over about 0.1 eV.", "The formation energy is relative to hcp Sc (ferromagnetic in r²SCAN, unlike the real metal; the moments lower that metal by about 40 meV per Sc atom), tetragonal In and α-Ga.", "Our list of phases has no other structure of this formula, so none was compared.", "r²SCAN can give a metal moments that are too large, or that the real one lacks, and can choose the wrong order."], "values": {"formation_energy_eV_per_atom": -0.592, "energy_above_hull_meV_per_atom": 28, "cohesive_energy_eV_per_atom": 3.92, "band_gap_eV": 0.0, "states_at_fermi_level_per_eV_per_atom": 0.6, "unenhanced_sommerfeld_coefficient_mJ_per_K2_per_mol_of_atoms": 1.42, "density_g_per_cm3": 5.58, "volume_Å3_per_atom": 20.42, "magnetic_order": "antiferromagnetic", "kind_of_order_is_decided_in_this_method": true, "net_moment_μB_per_formula_unit": 0.0, "dimensions_of_bonding": 3, "is_polar": false, "nearest_neighbours_Å": {"Sc–Ga": 2.93, "In–In": 3.13}, "neighbours": {"Sc": "4 Ga at 2.93 Å, 4 Sc at 3.13 Å and 4 In at 3.16 Å [cuboctahedron]", "In": "4 In at 3.13 Å and 8 Sc at 3.16 Å [cuboctahedron]", "Ga": "8 Sc at 2.93 Å and 4 Ga at 3.13 Å [cuboctahedron]"}, "lowest_mixture_of_other_formulas": [{"formula": "ScGa", "space_group": "Cmcm", "share_of_atoms": 0.5, "formation_energy_eV_per_atom": -0.683, "structure_is_from": "the Materials Project"}, {"formula": "ScIn", "space_group": "P4/mmm", "share_of_atoms": 0.5, "formation_energy_eV_per_atom": -0.556, "structure_is_from": "the Materials Project"}], "energy_above_that_mixture_meV_per_atom": 28}, "structure": {"cell": {"a": 3.126, "c": 8.359}, "sites": [["Sc", "2g", 0, 0, 0.2702], ["In", "1c", 0.5, 0.5, 0], ["Ga", "1d", 0.5, 0.5, 0.5]], "relaxed_in": "r²SCAN", "before_relaxation": {"source": "a calculated one from the Alexandria database", "space_group": "P4/mmm", "cell": {"a": 3.232, "c": 7.927}, "sites": [["Sc", "2g", 0, 0, 0.2695], ["In", "1c", 0.5, 0.5, 0], ["Ga", "1d", 0.5, 0.5, 0.5]]}}, "run_times": {"relaxation_and_ground_state": ["The learned potential PET-MAD, first guess at the structure, which DFT may not use (4 atoms): 9 s on 4 vCPUs (Intel Xeon).", "r²SCAN single point, 17 runs: from 6 s (4 atoms, 588 k-points, light settings) to 22 s (8 atoms, 400 k-points, spin-polarised, light settings) on 4 vCPUs (AMD EPYC), summing to 3.6 min.", "r²SCAN single point (8 atoms, 1,280 k-points, spin-polarised): 21 s on 16 vCPUs (AMD EPYC).", "r²SCAN relaxation (4 atoms, 432 k-points, spin-polarised, 6 steps): 21 s on 4 vCPUs (AMD EPYC).", "r²SCAN relaxation, 4 runs (spin-polarised): from 13 s (8 atoms, 240 k-points, 6 steps) to 26 s (8 atoms, 1,280 k-points, 5 steps) on 16 vCPUs (AMD EPYC), summing to 77 s.", "r²SCAN single point with band energies (4 atoms, 2,560 k-points, bands at 247 k-points, spin-polarised): 13 s on 16 vCPUs (AMD EPYC).", "Together these used 46 vCPU-minutes."]}}